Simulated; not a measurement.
{"series": "dissociative adsorption, as the crystal changes (reaction: Ga(C₂H₅)₃(g) → Ga(C₂H₅)₂* + C₂H₅*; face: (110); cover of the other sites: none; site: two bonded surface atoms)", "what_changes": "the crystal", "about": "These values are gathered from the members' own records, and the series may have further members that aren't given here. A pair of members is compared in the methods that have both. The methods disagree on it if two put it in opposite orders, each by more than any stated margin, and it's otherwise too close to tell if one is within that margin. Signs are counted likewise. A percentage is null where the mean size is within the margin. Agreement between methods doesn't show that they're right.", "quantities": [{"quantity": "the barrier from the lowest earlier minimum on the surface to the saddle, in eV", "methods_and_checks": ["Plane-wave PAW DFT on slabs in the DFT code, with no zero-point terms. A learned potential proposed the structures, r²SCAN+rVV10 converged them, and any other method is a single point on those. This sort of step missed our check against measurements. Against 3 measured activation energies of hydrides' and HCl's sticking on Si(001) and Ge(001), with zero-point terms added and the lowest of our mechanisms for each, r²SCAN+rVV10 was off by 0.33 eV on average (98% of their mean size), and too low in each. On the same structures the error was 0.26 eV (77%) in HSE06-D3(BJ), 0.21 eV (62%) in rev-vdW-DF2, 0.19 eV (57%) in RPBE. An apparent activation energy of sticking is only a rough measure of the saddle's energy from the gas. RPBE has no dispersion term, so can put a state that dispersion binds, as it does a large adsorbed molecule, far too high. The methods' agreement is therefore also counted without it."], "members": [{"member": "AlAs, at two bonded surface atoms (bare Al and bare As)", "note": "Its own record lists a doubt. In its lowest product a fragment is also bonded to a further atom of the surface, and other members may have missed such a form.", "r²SCAN+rVV10": 0.23, "HSE06-D3(BJ)": 0.3, "rev-vdW-DF2": 0.21, "RPBE": -0.07, "ωB97M-V": 0.22}, {"member": "AlSb, at two bonded surface atoms (bare Al and bare Sb)", "note": "In its lowest product a fragment is also bonded to a further atom of the surface, and other members may have missed such a form.", "r²SCAN+rVV10": 0.02, "HSE06-D3(BJ)": 0.01, "rev-vdW-DF2": 0.01, "RPBE": -0.04, "ωB97M-V": -0.01}, {"member": "GaAs, at two bonded surface atoms (bare Ga and bare As)", "note": "A path with no barrier was found."}, {"member": "GaSb, at two bonded surface atoms (bare Ga and bare Sb)", "note": "In its lowest product a fragment is also bonded to a further atom of the surface, and other members may have missed such a form.", "r²SCAN+rVV10": 0.31, "HSE06-D3(BJ)": 0.34, "rev-vdW-DF2": 0.37, "RPBE": 0.36, "ωB97M-V": 0.32}, {"member": "InAs, at two bonded surface atoms (bare In and bare As)", "note": "Its own record lists a doubt.", "r²SCAN+rVV10": 0.49, "HSE06-D3(BJ)": 0.52, "rev-vdW-DF2": 0.51, "RPBE": 0.5, "ωB97M-V": 0.48}, {"member": "InSb, at two bonded surface atoms (bare In and bare Sb)", "note": "Its own record lists a doubt. In its lowest product a fragment is also bonded to a further atom of the surface, and other members may have missed such a form.", "r²SCAN+rVV10": 0.53, "HSE06-D3(BJ)": 0.57, "rev-vdW-DF2": 0.55, "RPBE": 0.6, "ωB97M-V": 0.54}], "agreement": {"margin": 0.03, "all methods but RPBE": {"on_each_member's_sign": {"agree": 4, "disagree": 0, "too_close_to_tell": 1}, "on_each_pair's_order": {"agree": 10, "disagree": 0}}, "all methods": {"on_each_member's_sign": {"agree": 3, "disagree": 1, "too_close_to_tell": 1}, "on_each_pair's_order": {"agree": 9, "disagree": 0, "too_close_to_tell": 1}}, "HSE06-D3(BJ) against r²SCAN+rVV10": {"on_each_member's_sign": {"agree": 4, "disagree": 0, "too_close_to_tell": 1}, "on_each_pair's_order": {"agree": 10, "disagree": 0}, "mean_difference": 0.032, "mean_absolute_difference_as_percent_of_the_mean_size": 11.4, "mean_absolute_difference_in_changes_between_members_as_percent_of_their_mean_size": 13.3}, "rev-vdW-DF2 against r²SCAN+rVV10": {"on_each_member's_sign": {"agree": 4, "disagree": 0, "too_close_to_tell": 1}, "on_each_pair's_order": {"agree": 10, "disagree": 0}, "mean_difference": 0.014, "mean_absolute_difference_as_percent_of_the_mean_size": 8.2, "mean_absolute_difference_in_changes_between_members_as_percent_of_their_mean_size": 14.8}, "ωB97M-V against r²SCAN+rVV10": {"on_each_member's_sign": {"agree": 4, "disagree": 0, "too_close_to_tell": 1}, "on_each_pair's_order": {"agree": 10, "disagree": 0}, "mean_difference": -0.006, "mean_absolute_difference_as_percent_of_the_mean_size": 4.4, "mean_absolute_difference_in_changes_between_members_as_percent_of_their_mean_size": 7.8}, "RPBE against r²SCAN+rVV10": {"on_each_member's_sign": {"agree": 3, "disagree": 1, "too_close_to_tell": 1}, "on_each_pair's_order": {"agree": 9, "disagree": 0, "too_close_to_tell": 1}, "mean_difference": -0.046, "mean_absolute_difference_as_percent_of_the_mean_size": 31.0, "mean_absolute_difference_in_changes_between_members_as_percent_of_their_mean_size": 66.4}}}, {"quantity": "the largest rise on the whole way from the reactants to the products, any desorption included, in eV", "methods_and_checks": ["Plane-wave PAW DFT on slabs in the DFT code, with no zero-point terms. A learned potential proposed the structures, r²SCAN+rVV10 converged them, and any other method is a single point on those. This sort of step missed our check against measurements. Against 3 measured activation energies of hydrides' and HCl's sticking on Si(001) and Ge(001), with zero-point terms added and the lowest of our mechanisms for each, r²SCAN+rVV10 was off by 0.33 eV on average (98% of their mean size), and too low in each. On the same structures the error was 0.26 eV (77%) in HSE06-D3(BJ), 0.21 eV (62%) in rev-vdW-DF2, 0.19 eV (57%) in RPBE. An apparent activation energy of sticking is only a rough measure of the saddle's energy from the gas. RPBE has no dispersion term, so can put a state that dispersion binds, as it does a large adsorbed molecule, far too high. The methods' agreement is therefore also counted without it."], "members": [{"member": "AlAs, at two bonded surface atoms (bare Al and bare As)", "note": "Its own record lists a doubt. In its lowest product a fragment is also bonded to a further atom of the surface, and other members may have missed such a form.", "r²SCAN+rVV10": 0.23, "HSE06-D3(BJ)": 0.3, "rev-vdW-DF2": 0.22, "RPBE": 0.04, "ωB97M-V": 0.22}, {"member": "AlSb, at two bonded surface atoms (bare Al and bare Sb)", "note": "In its lowest product a fragment is also bonded to a further atom of the surface, and other members may have missed such a form.", "r²SCAN+rVV10": 0.02, "HSE06-D3(BJ)": 0.01, "rev-vdW-DF2": 0.01, "RPBE": 0.24, "ωB97M-V": 0.0}, {"member": "GaAs, at two bonded surface atoms (bare Ga and bare As)", "note": "A path with no barrier was found. The rise from the adsorbed complex is unknown."}, {"member": "GaSb, at two bonded surface atoms (bare Ga and bare Sb)", "note": "In its lowest product a fragment is also bonded to a further atom of the surface, and other members may have missed such a form.", "r²SCAN+rVV10": 0.31, "HSE06-D3(BJ)": 0.34, "rev-vdW-DF2": 0.37, "RPBE": 0.61, "ωB97M-V": 0.32}, {"member": "InAs, at two bonded surface atoms (bare In and bare As)", "note": "Its own record lists a doubt.", "r²SCAN+rVV10": 0.49, "HSE06-D3(BJ)": 0.52, "rev-vdW-DF2": 0.51, "RPBE": 0.66, "ωB97M-V": 0.48}, {"member": "InSb, at two bonded surface atoms (bare In and bare Sb)", "note": "Its own record lists a doubt. In its lowest product a fragment is also bonded to a further atom of the surface, and other members may have missed such a form.", "r²SCAN+rVV10": 0.53, "HSE06-D3(BJ)": 0.57, "rev-vdW-DF2": 0.55, "RPBE": 0.77, "ωB97M-V": 0.54}], "agreement": {"margin": 0.03, "all methods but RPBE": {"on_each_member's_sign": {"agree": 4, "disagree": 0, "too_close_to_tell": 1}, "on_each_pair's_order": {"agree": 10, "disagree": 0}}, "all methods": {"on_each_member's_sign": {"agree": 4, "disagree": 0, "too_close_to_tell": 1}, "on_each_pair's_order": {"agree": 9, "disagree": 1}}, "HSE06-D3(BJ) against r²SCAN+rVV10": {"on_each_member's_sign": {"agree": 4, "disagree": 0, "too_close_to_tell": 1}, "on_each_pair's_order": {"agree": 10, "disagree": 0}, "mean_difference": 0.032, "mean_absolute_difference_as_percent_of_the_mean_size": 11.4, "mean_absolute_difference_in_changes_between_members_as_percent_of_their_mean_size": 13.3}, "rev-vdW-DF2 against r²SCAN+rVV10": {"on_each_member's_sign": {"agree": 4, "disagree": 0, "too_close_to_tell": 1}, "on_each_pair's_order": {"agree": 10, "disagree": 0}, "mean_difference": 0.016, "mean_absolute_difference_as_percent_of_the_mean_size": 7.6, "mean_absolute_difference_in_changes_between_members_as_percent_of_their_mean_size": 13.3}, "ωB97M-V against r²SCAN+rVV10": {"on_each_member's_sign": {"agree": 4, "disagree": 0, "too_close_to_tell": 1}, "on_each_pair's_order": {"agree": 10, "disagree": 0}, "mean_difference": -0.004, "mean_absolute_difference_as_percent_of_the_mean_size": 3.8, "mean_absolute_difference_in_changes_between_members_as_percent_of_their_mean_size": 6.3}, "RPBE against r²SCAN+rVV10": {"on_each_member's_sign": {"agree": 4, "disagree": 0, "too_close_to_tell": 1}, "on_each_pair's_order": {"agree": 9, "disagree": 1}, "mean_difference": 0.148, "mean_absolute_difference_as_percent_of_the_mean_size": 70.9, "mean_absolute_difference_in_changes_between_members_as_percent_of_their_mean_size": 82.0}}}, {"quantity": "the saddle's energy from the gas, in eV", "methods_and_checks": ["Plane-wave PAW DFT on slabs in the DFT code, with no zero-point terms. A learned potential proposed the structures, r²SCAN+rVV10 converged them, and any other method is a single point on those. This sort of step missed our check against measurements. Against 3 measured activation energies of hydrides' and HCl's sticking on Si(001) and Ge(001), with zero-point terms added and the lowest of our mechanisms for each, r²SCAN+rVV10 was off by 0.33 eV on average (98% of their mean size), and too low in each. On the same structures the error was 0.26 eV (77%) in HSE06-D3(BJ), 0.21 eV (62%) in rev-vdW-DF2, 0.19 eV (57%) in RPBE. An apparent activation energy of sticking is only a rough measure of the saddle's energy from the gas. RPBE has no dispersion term, so can put a state that dispersion binds, as it does a large adsorbed molecule, far too high. The methods' agreement is therefore also counted without it."], "members": [{"member": "AlAs, at two bonded surface atoms (bare Al and bare As)", "note": "Its own record lists a doubt. In its lowest product a fragment is also bonded to a further atom of the surface, and other members may have missed such a form.", "r²SCAN+rVV10": -1.34, "HSE06-D3(BJ)": -1.52, "rev-vdW-DF2": -1.13, "RPBE": -0.02, "ωB97M-V": -1.35}, {"member": "AlSb, at two bonded surface atoms (bare Al and bare Sb)", "note": "In its lowest product a fragment is also bonded to a further atom of the surface, and other members may have missed such a form.", "r²SCAN+rVV10": -1.24, "HSE06-D3(BJ)": -1.45, "rev-vdW-DF2": -1.01, "RPBE": 0.2, "ωB97M-V": -1.32}, {"member": "GaAs, at two bonded surface atoms (bare Ga and bare As)", "note": "A path with no barrier was found."}, {"member": "GaSb, at two bonded surface atoms (bare Ga and bare Sb)", "note": "In its lowest product a fragment is also bonded to a further atom of the surface, and other members may have missed such a form.", "r²SCAN+rVV10": -0.87, "HSE06-D3(BJ)": -1.06, "rev-vdW-DF2": -0.6, "RPBE": 0.61, "ωB97M-V": -0.89}, {"member": "InAs, at two bonded surface atoms (bare In and bare As)", "note": "Its own record lists a doubt.", "r²SCAN+rVV10": -0.87, "HSE06-D3(BJ)": -1.02, "rev-vdW-DF2": -0.58, "RPBE": 0.66, "ωB97M-V": -0.88}, {"member": "InSb, at two bonded surface atoms (bare In and bare Sb)", "note": "Its own record lists a doubt. In its lowest product a fragment is also bonded to a further atom of the surface, and other members may have missed such a form.", "r²SCAN+rVV10": -0.66, "HSE06-D3(BJ)": -0.82, "rev-vdW-DF2": -0.41, "RPBE": 0.77, "ωB97M-V": -0.67}], "agreement": {"margin": 0.03, "all methods but RPBE": {"on_each_member's_sign": {"agree": 5, "disagree": 0}, "on_each_pair's_order": {"agree": 8, "disagree": 0, "too_close_to_tell": 2}}, "all methods": {"on_each_member's_sign": {"agree": 0, "disagree": 4, "too_close_to_tell": 1}, "on_each_pair's_order": {"agree": 8, "disagree": 0, "too_close_to_tell": 2}}, "HSE06-D3(BJ) against r²SCAN+rVV10": {"on_each_member's_sign": {"agree": 5, "disagree": 0}, "on_each_pair's_order": {"agree": 9, "disagree": 0, "too_close_to_tell": 1}, "mean_difference": -0.178, "mean_absolute_difference_as_percent_of_the_mean_size": 17.9, "mean_absolute_difference_in_changes_between_members_as_percent_of_their_mean_size": 8.7}, "rev-vdW-DF2 against r²SCAN+rVV10": {"on_each_member's_sign": {"agree": 5, "disagree": 0}, "on_each_pair's_order": {"agree": 9, "disagree": 0, "too_close_to_tell": 1}, "mean_difference": 0.25, "mean_absolute_difference_as_percent_of_the_mean_size": 25.1, "mean_absolute_difference_in_changes_between_members_as_percent_of_their_mean_size": 11.6}, "ωB97M-V against r²SCAN+rVV10": {"on_each_member's_sign": {"agree": 5, "disagree": 0}, "on_each_pair's_order": {"agree": 8, "disagree": 0, "too_close_to_tell": 2}, "mean_difference": -0.026, "mean_absolute_difference_as_percent_of_the_mean_size": 2.6, "mean_absolute_difference_in_changes_between_members_as_percent_of_their_mean_size": 8.7}, "RPBE against r²SCAN+rVV10": {"on_each_member's_sign": {"agree": 0, "disagree": 4, "too_close_to_tell": 1}, "on_each_pair's_order": {"agree": 9, "disagree": 0, "too_close_to_tell": 1}, "mean_difference": 1.44, "mean_absolute_difference_as_percent_of_the_mean_size": 144.6, "mean_absolute_difference_in_changes_between_members_as_percent_of_their_mean_size": 27.2}}}, {"quantity": "the adsorption energy, in eV", "methods_and_checks": ["Plane-wave PAW DFT on slabs in the DFT code, with no zero-point terms. A learned potential proposed the structures, r²SCAN+rVV10 converged them, and any other method is a single point on those. This sort of step missed our check against measurements. Against 3 measured activation energies of hydrides' and HCl's sticking on Si(001) and Ge(001), with zero-point terms added and the lowest of our mechanisms for each, r²SCAN+rVV10 was off by 0.33 eV on average (98% of their mean size), and too low in each. On the same structures the error was 0.26 eV (77%) in HSE06-D3(BJ), 0.21 eV (62%) in rev-vdW-DF2, 0.19 eV (57%) in RPBE. An apparent activation energy of sticking is only a rough measure of the saddle's energy from the gas. RPBE has no dispersion term, so can put a state that dispersion binds, as it does a large adsorbed molecule, far too high. The methods' agreement is therefore also counted without it."], "members": [{"member": "AlAs, at two bonded surface atoms (bare Al and bare As)", "note": "Its own record lists a doubt. In its lowest product a fragment is also bonded to a further atom of the surface, and other members may have missed such a form.", "r²SCAN+rVV10": -1.57, "HSE06-D3(BJ)": -1.82, "rev-vdW-DF2": -1.33, "RPBE": 0.04, "ωB97M-V": -1.57}, {"member": "AlSb, at two bonded surface atoms (bare Al and bare Sb)", "note": "In its lowest product a fragment is also bonded to a further atom of the surface, and other members may have missed such a form.", "r²SCAN+rVV10": -1.27, "HSE06-D3(BJ)": -1.46, "rev-vdW-DF2": -1.01, "RPBE": 0.24, "ωB97M-V": -1.32}, {"member": "GaAs, at two bonded surface atoms (bare Ga and bare As)", "note": "In its lowest product a fragment is also bonded to a further atom of the surface, and other members may have missed such a form.", "r²SCAN+rVV10": -1.3, "HSE06-D3(BJ)": -1.52, "rev-vdW-DF2": -1.07, "RPBE": 0.24, "ωB97M-V": -1.31}, {"member": "GaSb, at two bonded surface atoms (bare Ga and bare Sb)", "note": "In its lowest product a fragment is also bonded to a further atom of the surface, and other members may have missed such a form.", "r²SCAN+rVV10": -1.17, "HSE06-D3(BJ)": -1.4, "rev-vdW-DF2": -0.97, "RPBE": 0.25, "ωB97M-V": -1.21}, {"member": "InAs, at two bonded surface atoms (bare In and bare As)", "note": "Its own record lists a doubt.", "r²SCAN+rVV10": -1.36, "HSE06-D3(BJ)": -1.54, "rev-vdW-DF2": -1.09, "RPBE": 0.16, "ωB97M-V": -1.36}, {"member": "InSb, at two bonded surface atoms (bare In and bare Sb)", "note": "Its own record lists a doubt. In its lowest product a fragment is also bonded to a further atom of the surface, and other members may have missed such a form.", "r²SCAN+rVV10": -1.19, "HSE06-D3(BJ)": -1.39, "rev-vdW-DF2": -0.97, "RPBE": 0.17, "ωB97M-V": -1.21}], "agreement": {"margin": 0.03, "all methods but RPBE": {"on_each_member's_sign": {"agree": 6, "disagree": 0}, "on_each_pair's_order": {"agree": 12, "disagree": 0, "too_close_to_tell": 3}}, "all methods": {"on_each_member's_sign": {"agree": 0, "disagree": 6}, "on_each_pair's_order": {"agree": 7, "disagree": 2, "too_close_to_tell": 6}}, "HSE06-D3(BJ) against r²SCAN+rVV10": {"on_each_member's_sign": {"agree": 6, "disagree": 0}, "on_each_pair's_order": {"agree": 12, "disagree": 0, "too_close_to_tell": 3}, "mean_difference": -0.212, "mean_absolute_difference_as_percent_of_the_mean_size": 16.2, "mean_absolute_difference_in_changes_between_members_as_percent_of_their_mean_size": 19.3}, "rev-vdW-DF2 against r²SCAN+rVV10": {"on_each_member's_sign": {"agree": 6, "disagree": 0}, "on_each_pair's_order": {"agree": 12, "disagree": 0, "too_close_to_tell": 3}, "mean_difference": 0.237, "mean_absolute_difference_as_percent_of_the_mean_size": 18.1, "mean_absolute_difference_in_changes_between_members_as_percent_of_their_mean_size": 18.9}, "ωB97M-V against r²SCAN+rVV10": {"on_each_member's_sign": {"agree": 6, "disagree": 0}, "on_each_pair's_order": {"agree": 13, "disagree": 0, "too_close_to_tell": 2}, "mean_difference": -0.02, "mean_absolute_difference_as_percent_of_the_mean_size": 1.5, "mean_absolute_difference_in_changes_between_members_as_percent_of_their_mean_size": 15.0}, "RPBE against r²SCAN+rVV10": {"on_each_member's_sign": {"agree": 0, "disagree": 6}, "on_each_pair's_order": {"agree": 8, "disagree": 2, "too_close_to_tell": 5}, "mean_difference": 1.49, "mean_absolute_difference_as_percent_of_the_mean_size": 114.0, "mean_absolute_difference_in_changes_between_members_as_percent_of_their_mean_size": 63.8}}}, {"quantity": "the reaction energy, in eV", "methods_and_checks": ["Plane-wave PAW DFT on slabs in the DFT code, with no zero-point terms. A learned potential proposed the structures, r²SCAN+rVV10 converged them, and any other method is a single point on those. This sort of step missed our check against measurements. Against 3 measured activation energies of hydrides' and HCl's sticking on Si(001) and Ge(001), with zero-point terms added and the lowest of our mechanisms for each, r²SCAN+rVV10 was off by 0.33 eV on average (98% of their mean size), and too low in each. On the same structures the error was 0.26 eV (77%) in HSE06-D3(BJ), 0.21 eV (62%) in rev-vdW-DF2, 0.19 eV (57%) in RPBE. An apparent activation energy of sticking is only a rough measure of the saddle's energy from the gas. RPBE has no dispersion term, so can put a state that dispersion binds, as it does a large adsorbed molecule, far too high. The methods' agreement is therefore also counted without it."], "members": [{"member": "AlAs, at two bonded surface atoms (bare Al and bare As)", "note": "Its own record lists a doubt. In its lowest product a fragment is also bonded to a further atom of the surface, and other members may have missed such a form.", "r²SCAN+rVV10": -2.07, "HSE06-D3(BJ)": -2.34, "rev-vdW-DF2": -1.82, "RPBE": -0.53, "ωB97M-V": -2.09}, {"member": "AlSb, at two bonded surface atoms (bare Al and bare Sb)", "note": "In its lowest product a fragment is also bonded to a further atom of the surface, and other members may have missed such a form.", "r²SCAN+rVV10": -1.89, "HSE06-D3(BJ)": -2.17, "rev-vdW-DF2": -1.68, "RPBE": -0.53, "ωB97M-V": -1.94}, {"member": "GaAs, at two bonded surface atoms (bare Ga and bare As)", "note": "In its lowest product a fragment is also bonded to a further atom of the surface, and other members may have missed such a form.", "r²SCAN+rVV10": -1.77, "HSE06-D3(BJ)": -2.02, "rev-vdW-DF2": -1.48, "RPBE": -0.17, "ωB97M-V": -1.75}, {"member": "GaSb, at two bonded surface atoms (bare Ga and bare Sb)", "note": "In its lowest product a fragment is also bonded to a further atom of the surface, and other members may have missed such a form.", "r²SCAN+rVV10": -1.58, "HSE06-D3(BJ)": -1.86, "rev-vdW-DF2": -1.33, "RPBE": -0.14, "ωB97M-V": -1.6}, {"member": "InAs, at two bonded surface atoms (bare In and bare As)", "note": "Its own record lists a doubt.", "r²SCAN+rVV10": -1.38, "HSE06-D3(BJ)": -1.64, "rev-vdW-DF2": -1.12, "RPBE": 0.12, "ωB97M-V": -1.48}, {"member": "InSb, at two bonded surface atoms (bare In and bare Sb)", "note": "Its own record lists a doubt. In RPBE another of its products lies lower. In its lowest product a fragment is also bonded to a further atom of the surface, and other members may have missed such a form.", "r²SCAN+rVV10": -1.15, "HSE06-D3(BJ)": -1.4, "rev-vdW-DF2": -0.95, "RPBE": 0.16, "ωB97M-V": -1.16}], "agreement": {"margin": 0.03, "all methods but RPBE": {"on_each_member's_sign": {"agree": 6, "disagree": 0}, "on_each_pair's_order": {"agree": 15, "disagree": 0}}, "all methods": {"on_each_member's_sign": {"agree": 4, "disagree": 2}, "on_each_pair's_order": {"agree": 13, "disagree": 0, "too_close_to_tell": 2}}, "HSE06-D3(BJ) against r²SCAN+rVV10": {"on_each_member's_sign": {"agree": 6, "disagree": 0}, "on_each_pair's_order": {"agree": 15, "disagree": 0}, "mean_difference": -0.265, "mean_absolute_difference_as_percent_of_the_mean_size": 16.2, "mean_absolute_difference_in_changes_between_members_as_percent_of_their_mean_size": 4.0}, "rev-vdW-DF2 against r²SCAN+rVV10": {"on_each_member's_sign": {"agree": 6, "disagree": 0}, "on_each_pair's_order": {"agree": 15, "disagree": 0}, "mean_difference": 0.243, "mean_absolute_difference_as_percent_of_the_mean_size": 14.8, "mean_absolute_difference_in_changes_between_members_as_percent_of_their_mean_size": 9.5}, "ωB97M-V against r²SCAN+rVV10": {"on_each_member's_sign": {"agree": 6, "disagree": 0}, "on_each_pair's_order": {"agree": 15, "disagree": 0}, "mean_difference": -0.03, "mean_absolute_difference_as_percent_of_the_mean_size": 2.2, "mean_absolute_difference_in_changes_between_members_as_percent_of_their_mean_size": 11.4}, "RPBE against r²SCAN+rVV10": {"on_each_member's_sign": {"agree": 4, "disagree": 2}, "on_each_pair's_order": {"agree": 13, "disagree": 0, "too_close_to_tell": 2}, "mean_difference": 1.46, "mean_absolute_difference_as_percent_of_the_mean_size": 88.9, "mean_absolute_difference_in_changes_between_members_as_percent_of_their_mean_size": 32.4}}}]}